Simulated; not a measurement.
{"formula": "Fe2VSn", "space_group": "Fm-3m", "property": "altermagnetism and spin splitting", "method": {"name": "r²SCAN", "program": "dft", "known_error": "Its classing of a given order agreed with a second analysis for all 137 antiferromagnets in our tests, so it is as sure as the calculated order and structure."}, "notes": ["The values leave out spin–orbit coupling.", "The remaining notes are on the crystal's structure and ground state.", "r²SCAN puts the magnetic metals Cr, Fe and Co too low in energy beside many of their compounds, so one that has been made can seem unstable, most of all where that element is among its competing phases. r²SCAN puts grey tin, the reference for Sn, about 0.1 eV per atom too far below white tin, the metal (against the real difference in Mehl et al., arXiv:2010.07168). So a metal's formation energy can be about 0.1 eV too high for each Sn atom, as our fit to measured intermetallics also finds, with a wide scatter. That changes its energy above the hull only where elemental Sn is a competing phase.", "r²SCAN can give a metal moments that are too large, or that the real one lacks, and can choose the wrong order."], "caution": "The crystal's structure or ground state is in some doubt; see the notes after the results.", "values": {"is_altermagnet": false, "largest_spin_moment_within_a_sphere_μB": 2.21}, "structure": {"cell": {"a": 6.038}, "sites": [["Fe", "8c", 0.25, 0.25, 0.25], ["V", "4a", 0, 0, 0], ["Sn", "4b", 0.5, 0.5, 0.5]], "relaxed_in": "r²SCAN", "starting_structure": "a measured one from the Crystallography Open Database"}, "ground_state": {"method": "r²SCAN", "program": "dft", "energy_above_hull_meV_per_atom": 142, "magnetic_order": "antiferromagnetic"}, "notes_on_the_results": {"notes": ["In the calculated order, spins are opposed in 1/3 of the Fe–Fe pairs at 3.02 Å and in 2/3 at 4.27 Å. The real crystal's pattern can be another.", "It isn't an altermagnet, since a translation takes one spin's atoms to the other's, which makes the two spins' bands the same at every k-point. None of the orders that were searched is one.", "The remaining notes are on the crystal's structure and ground state.", "In its magnetic order, a distortion strains the crystal by up to 1.8%, which is averaged out in the structure that is given."]}}